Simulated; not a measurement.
{"formula": "Co2Sn3", "space_group": "C2/c", "property": "magnetic ground state among collinear orders", "method": {"name": "r²SCAN", "program": "dft", "known_error": "On metals of V to Ni other than oxides and halides in our tests, it told rightly whether a magnet has a net moment or is an antiferromagnet in 82 of 96, made strong magnets' net moments 14% too large on average, and gave moments to 13 of 22 that have no magnetic order. Its competing phases and elements may have used one too. Put on one zero, their energies agreed within 0.13 meV per atom in nine of ten, but about one magnetic run in fifty ended in another state."}, "notes": ["The moments are spins alone, and a site's is that within a sphere whose radius is about 0.4 of its atom's shortest bond.", "The values with spin–orbit coupling rest on a further run, with no atom moved and the spins started along c. All the others leave it out.", "r²SCAN puts the magnetic metals Cr, Fe and Co too low in energy beside many of their compounds, so one that has been made can seem unstable, most of all where that element is among its competing phases. r²SCAN puts grey tin, the reference for Sn, about 0.1 eV per atom too far below white tin, the metal (against the real difference in Mehl et al., arXiv:2010.07168). So a metal's formation energy can be about 0.1 eV too high for each Sn atom, as our fit to measured intermetallics also finds, with a wide scatter. That changes its energy above the hull only where elemental Sn is a competing phase.", "r²SCAN can give a metal moments that are too large, or that the real one lacks, and can choose the wrong order."], "caution": "Some of these results are doubtful; see the notes after them.", "structure": {"cell": {"a": 11.416, "b": 5.625, "c": 7.057, "beta": 123.09}, "sites": [["Co", "8f", 0.0679, 0.2378, 0.4893], ["Sn", "4e", 0, 0.614, 0.25], ["Sn", "8f", 0.1842, 0.095, 0.2754]], "relaxed_in": "r²SCAN", "starting_structure": "a calculated one from the Alexandria database"}, "values": {"magnetic_order": "antiferromagnetic", "kind_of_order_is_decided_in_this_method": true, "net_moment_μB_per_formula_unit": 0.0, "site_moments_μB": {"Co": [0.64, -0.64]}, "with_spin_orbit": {"sizes_of_spin_moments_μB": {"Co": 0.63}}, "without_it_on_the_same_k_points": {"sizes_of_spin_moments_μB": {"Co": 0.64}}, "list_of_orders": [{"order": "the ground state's order (spins opposed in all of the Co–Co pairs at 2.83 Å, none at 3.13 Å and all at 4.07 Å)", "energy_meV_per_magnetic_atom": -6.2}, {"order": "spins opposed in all of the Co–Co pairs at 2.83 Å, all at 3.13 Å and all at 4.07 Å", "energy_meV_per_magnetic_atom": -4.6}, {"order": "spins opposed in half of the Co–Co pairs at 2.83 Å, half at 3.13 Å and half at 4.07 Å (0.3 to 0.7 μB on Co)", "energy_meV_per_magnetic_atom": -1.1}, {"order": "spins opposed in all of the Co–Co pairs at 2.83 Å, all at 3.13 Å and none at 4.07 Å (0.5 μB on Co)", "energy_meV_per_magnetic_atom": -0.4}, {"order": "parallel spins (0.3 μB on Co)", "energy_meV_per_magnetic_atom": 0}]}, "ground_state": {"method": "r²SCAN", "program": "dft", "energy_above_hull_meV_per_atom": 138}, "notes_on_the_results": {"notes": ["By their coarse meshes of k-points, the list's energies can be several meV off.", "Spins are opposed in all of the Co–Co pairs at 2.85 Å and in none at 3.14 Å. The spins form alternating (101) layers, 2.1 Å apart.", "This is the lowest state found from 12 collinear starts. The list's distances and energies, per Co, are from rougher runs with fewer k-points, on the structure relaxed from parallel spins. With the two compared states relaxed and with the full k-points, this state lies 8.6 meV per Co below parallel spins. The list leaves out further states, from −0.2 up."]}}